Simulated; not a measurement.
{"formula": "Hg3VS2F6", "space_group": "C2/m", "property": "refractive index and optical absorption", "method": {"name": "r²SCAN+U+rVV10 by independent particles, moved to HSE06's gap, without excitons, local fields, phonons or spin–orbit coupling", "program": "dft", "known_error": "We have no test on magnets, and in our tests on 54 other crystals with direct gaps over 1.2 eV, it missed the refractive index measured below the gap by 3% on average."}, "notes": ["The onsets share the error of HSE06's gap. In our tests on 44 magnetic insulators of 3d metals, HSE06 missed the measured gap, mostly an edge of absorption, by 0.7 eV on average, and was usually too wide.", "Coordinates of k are in the reciprocal axes of the conventional cell.", "The remaining notes are on the crystal's structure and ground state.", "In our tests on five chlorides and bromides, the gap in r²SCAN with a U was up to 1.5 eV too narrow. We have tested no fluoride, whose gap may be several eV too narrow.", "r²SCAN+U+rVV10 can choose the wrong magnetic order, or give one to a crystal that really has none.", "A U can give moments to a compound with one d electron that really has none, as it does the metal SrVO₃, and VO₂, whose ions really pair.", "With a U, an order of the d orbitals can distort a crystal far more than it really does."], "caution": "Some of these results are doubtful; see the notes after them.", "structure": {"cell": {"a": 12.668, "b": 7.447, "c": 4.634, "beta": 110.16}, "sites": [["Hg", "2a", 0, 0, 0], ["Hg", "4f", 0.25, 0.25, 0.5], ["V", "2b", 0, 0.5, 0], ["S", "4i", 0.1364, 0, 0.5131], ["F", "4i", 0.4136, 0, 0.6006], ["F", "8j", 0.0937, 0.3184, 0.9389]], "relaxed_in": "r²SCAN+U+rVV10 (U = 1 eV on V)", "starting_structure": "a calculated one, made by putting other elements into a structure from the Materials Project or the Crystallography Open Database and relaxing it with the learned potential PET-OMat"}, "values": {"refractive_index_at_long_wavelengths": 1.98, "electronic_permittivity": 3.92, "refractive_index_at_589_nm": 2.03, "refractive_index_at_589_nm_by_polarisation": {"at 20° from c": 1.91, "along b": 2.07, "at 40° from a": 2.11}, "birefringence_at_long_wavelengths": 0.177, "birefringence_at_589_nm": 0.196, "abbe_number": 28, "onset_of_direct_absorption_at_1_per_μm_eV": 4.51, "onset_above_band_gap_eV": 1.45, "onset_of_direct_absorption_at_10_per_μm_eV": 4.78, "direct_absorption_at_589_nm_per_μm": 0, "efficiency_of_an_ideal_solar_cell_0.5_μm_thick_by_direct_absorption_percent": 0.4}, "ground_state": {"method": "r²SCAN+U+rVV10", "program": "dft", "energy_above_hull_meV_per_atom": 0, "magnetic_order": "ferromagnetic", "kind_of_order_is_decided_in_this_method": false}, "notes_on_the_results": {"notes": ["Every transition is moved up by 1.76 eV, which makes the least direct gap 3.25 eV, as in HSE06. The band gap in HSE06 is 3.06 eV, and without phonons nothing is absorbed between the two.", "The transition across r²SCAN+U+rVV10's least direct gap, at a point near k = (0, 0.27, 0.5), is forbidden or nearly so: its Kane energy 2|p|²/m is under 0.01 eV. The first transition at that point whose mean Kane energy is 1 eV or more lies 3.05 eV higher.", "Direct absorption that is under 1 per μm, but can still matter in a thick piece, begins at the least direct gap of 3.25 eV.", "Some polarisation reaches 1 per μm at 3.28 eV, but from 3.35 to 4.45 eV none does, and only at 4.60 eV do they all. The first polarisation lies nearly perpendicular to the bc plane and the last nearly perpendicular to the ab plane, 54° apart. In between, the strongest absorption falls back to 0.00 per μm, at 3.61 eV.", "Up to 10 eV, the mean ε₂, smoothed by 0.1 eV, has a peak of 6.7 at 6.9 eV.", "Sunlight (AM1.5G) offers 1.5 mA/cm² above the band gap of 3.06 eV, of which a film 500 nm thick on a mirror, with no reflection at its front, absorbs 0.2 by direct transitions. With only the radiative loss of a perfect absorber with that gap, a film's efficiency would be 0.4%. That is as uncertain as the absorption near the edge.", "The shift exceeds the gap that it corrects, so the strength of the absorption near the edge is uncertain. Where that absorption is strong, the index is uncertain too, even at long wavelengths. In a magnet one shift for all transitions is crude, and those within an ion's own shell, which colour many such crystals, are missing. Local fields would lower the index and the absorption most for light polarised perpendicular to its layers. In our tests on four layered semiconductors, that index less the one within the layers was 0.2 to 0.6 too high, so a large birefringence may be half the real one, and a small one many times too small or of the wrong sign. If p, d or f levels of Hg form a band edge, spin–orbit coupling mixes them, which can brighten a weak or forbidden transition, though not one that parity forbids, and can shrink the spread between polarisations.", "A weaker band lies below the main absorption, and the onset at 1 per μm may be either's.", "The remaining notes are on the crystal's structure and ground state.", "The crystal's relaxation moved far from the starting structure.", "The crystal's relaxation began in space group R-3m with 12 atoms in the primitive cell, and didn't keep that symmetry.", "The magnetic order is undecided, since the lowest states are too close to rank with confidence."]}, "run_times": {"this_property": ["HSE06 single point with band energies (12 atoms, 36 k-points, bands at 6 k-points, spin-polarised): 44 s on 16 vCPUs (AMD EPYC).", "r²SCAN+U+rVV10 single point with independent-particle optics (12 atoms, 192 k-points, 96-point k-mesh for the optics, 111 bands, k·p interpolation between the k-points, spin-polarised): 37 s on 16 vCPUs (AMD EPYC).", "r²SCAN+U+rVV10 single point with independent-particle optics (12 atoms, 192 k-points, 1 k-point for the optics, 22 empty bands, spin-polarised): 42 s on 16 vCPUs (AMD EPYC).", "Together these used 33 vCPU-minutes."]}}